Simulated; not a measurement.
{"material": "amorphous Ge₂Nb₂O₉ on monolayer WSe₂", "family": "amorphous insulators on monolayer channels", "design": {"channel": "WSe2", "host": "Ge", "guest": "Nb", "share": 0.5, "nitrogen": 0}, "what": "one cell of amorphous Ge₂Nb₂O₉", "formula": "Nb16Ge16O72", "method": "Quenched from the melt with the learned potential PET-MAD, which also gave the vibrations, and relaxed with its cell in r²SCAN (our DFT code). The gap with vibrations is from one snapshot, so its difference from the gap at rest is noisy. A gap is at Γ. It passes over one filled level for every 20 anions, and up to as many empty ones that are spread over fewer than ten atoms. The number of empty levels that are passed over is 1 in r²SCAN, 0 in HSE06, and in dielectric-dependent PBE0 0 at rest and 3 in the snapshot. So those four gaps may not all end on the same level. With no empty level passed over in each, and the same filled ones, the gaps would be 3.69, 4.77, 6.18 and 5.47 eV. Our DFT code is version 0.2.0, and VASP is version 6.6.1, in our patched build r10. PET-MAD gives forces in two ways, as the gradient of its energy and by a quicker direct prediction, which needn't agree with it. This cell was quenched with the gradient, and the glasses in the method's own check against measurements with the direct forces. The optical permittivity is from r²SCAN in VASP.", "check_against_measurements": {"summary": "This method failed its check, against 20 barriers for holes by photoemission on MoS₂ and WS₂ of one or more layers. A change of insulator was 1.31 eV off (root mean square), where 0.5 was allowed and predicting no change gives 1.28. The values were 1.0 eV off, and the worst, one each of TiO₂ and ZnO, 2.5 eV. Three changes of channel on silica were 0.95 eV off, against 0.57. Six conduction edges by internal photoemission were from 0.4 eV too low to 1.4 eV too high. These figures are from before hydrogen was tethered to the anions in the melt. The channel's gap, which the barrier for electrons subtracts, is unchecked, as are the density, the permittivity and the bonds.", "properties": {}}, "caveats": ["By our own rule, a cell is partly crystallised if its cations' strongest Bragg peak is over half a perfect crystal's. Glassy ones have 0.15 to 0.4 of it, and some lie between.", "The hybrid's gaps of these glasses can miss those of real films by about 2 eV either way. Silica's is 9.9 eV against a measured 8.9 (Afanas'ev and Stesmans, 2000)."], "quench_ps": 13.8, "partly_crystallised": false, "density_g_cm3": 3.513, "optical_permittivity_zz": 3.171, "gap_ev": {"r2scan": 3.752, "hse06": 4.774, "dielectric_dependent_pbe0": 6.177, "dielectric_dependent_pbe0_with_vibrations": 6.066}, "cations": {"Ge": {"anions_around": 4.0, "median_bond_angstrom": 1.741}, "Nb": {"anions_around": 5.062, "median_bond_angstrom": 1.931}}, "largest_force_left_ev_angstrom": 0.205, "structure_from_learned_potential": {"lattice_angstrom": [[12.22, 0.0, 0.0], [0.0, 12.22, 0.0], [0.0, 0.0, 12.22]], "sites_fractional": [["O", 0.1389, 0.1949, 0.9595], ["O", 0.1241, 0.1286, 0.3918], ["O", 0.4914, 0.3891, 0.9867], ["O", 0.2919, 0.0436, 0.5174], ["O", 0.496, 0.0057, 0.1682], ["O", 0.0379, 0.8251, 0.1774], ["O", 0.8617, 0.7221, 0.3072], ["O", 0.7114, 0.6548, 0.468], ["Nb", 0.8593, 0.8035, 0.6832], ["O", 0.4076, 0.599, 0.2825], ["Nb", 0.2208, 0.1645, 0.8264], ["O", 0.917, 0.1729, 0.2892], ["O", 0.8282, 0.2686, 0.0124], ["Nb", 0.6767, 0.5929, 0.7875], ["Nb", 0.4475, 0.6419, 0.5961], ["O", 0.5266, 0.3355, 0.3138], ["Ge", 0.5774, 0.8315, 0.9189], ["O", 0.1239, 0.2351, 0.1922], ["O", 0.9203, 0.9524, 0.315], ["O", 0.7692, 0.1084, 0.8507], ["Ge", 0.4708, 0.5279, 0.9667], ["Ge", 0.5435, 0.3942, 0.6511], ["Nb", 0.8894, 0.8427, 0.2192], ["O", 0.0359, 0.3416, 0.3887], ["O", 0.5593, 0.2955, 0.5526], ["O", 0.6801, 0.1432, 0.2924], ["Ge", 0.1191, 0.8034, 0.0605], ["O", 0.1127, 0.6635, 0.038], ["O", 0.4618, 0.4913, 0.5822], ["O", 0.438, 0.7948, 0.9115], ["Ge", 0.6319, 0.0857, 0.8207], ["O", 0.4963, 0.9342, 0.609], ["O", 0.489, 0.7299, 0.471], ["O", 0.7447, 0.3113, 0.4222], ["O", 0.7584, 0.5112, 0.8936], ["O", 0.0488, 0.8644, 0.9454], ["Ge", 0.9068, 0.9051, 0.9571], ["O", 0.3328, 0.2442, 0.9236], ["O", 0.0256, 0.8298, 0.7076], ["Ge", 0.8516, 0.6644, 0.4422], ["O", 0.2184, 0.7634, 0.8693], ["O", 0.6514, 0.8872, 0.4412], ["O", 0.5786, 0.6637, 0.6634], ["Nb", 0.4885, 0.6891, 0.1969], ["Nb", 0.1427, 0.8718, 0.7873], ["Ge", 0.6189, 0.7524, 0.4208], ["Ge", 0.4637, 0.291, 0.8849], ["O", 0.2632, 0.8793, 0.6845], ["O", 0.3556, 0.6745, 0.7179], ["O", 0.3134, 0.6234, 0.4855], ["Nb", 0.1029, 0.5228, 0.1049], ["O", 0.6101, 0.8502, 0.0592], ["Nb", 0.643, 0.001, 0.5526], ["Nb", 0.3609, 0.9889, 0.6404], ["O", 0.8043, 0.6679, 0.7194], ["O", 0.7535, 0.8947, 0.6361], ["O", 0.8558, 0.8732, 0.8311], ["O", 0.4556, 0.347, 0.7546], ["O", 0.3102, 0.4019, 0.3708], ["O", 0.3548, 0.0911, 0.7503], ["O", 0.6118, 0.7314, 0.2775], ["O", 0.3381, 0.5827, 0.9441], ["Nb", 0.8694, 0.4026, 0.9315], ["Ge", 0.6322, 0.9741, 0.1318], ["O", 0.6323, 0.0916, 0.6799], ["O", 0.8967, 0.53, 0.4323], ["O", 0.9226, 0.3594, 0.8105], ["O", 0.5314, 0.5646, 0.8453], ["O", 0.784, 0.0603, 0.4792], ["Ge", 0.8012, 0.1318, 0.9877], ["O", 0.3502, 0.3046, 0.1587], ["O", 0.6838, 0.0834, 0.0562], ["O", 0.2061, 0.5649, 0.214], ["O", 0.9099, 0.7505, 0.5387], ["O", 0.911, 0.0398, 0.0093], ["O", 0.527, 0.602, 0.0753], ["O", 0.1845, 0.4024, 0.052], ["Nb", 0.3421, 0.9662, 0.1588], ["O", 0.5616, 0.1894, 0.8899], ["O", 0.2829, 0.979, 0.2988], ["Ge", 0.3892, 0.3088, 0.2936], ["O", 0.9987, 0.4955, 0.2193], ["Nb", 0.618, 0.2521, 0.4126], ["O", 0.5719, 0.1007, 0.4685], ["O", 0.5752, 0.96, 0.8572], ["O", 0.7422, 0.9466, 0.2252], ["O", 0.1452, 0.0217, 0.808], ["O", 0.4028, 0.8076, 0.1751], ["Nb", 0.2708, 0.5492, 0.3644], ["Ge", 0.0091, 0.4791, 0.3616], ["Nb", 0.806, 0.0728, 0.3322], ["Ge", 0.3468, 0.6983, 0.8581], ["O", 0.3633, 0.1833, 0.3575], ["Ge", 0.2607, 0.0913, 0.3872], ["O", 0.1219, 0.5497, 0.4118], ["O", 0.6631, 0.7334, 0.8676], ["O", 0.6602, 0.4604, 0.6991], ["O", 0.9806, 0.4787, 0.0058], ["O", 0.1742, 0.2504, 0.7282], ["Ge", 0.0477, 0.2221, 0.3141], ["O", 0.8513, 0.8296, 0.0653], ["Nb", 0.2241, 0.2516, 0.0762], ["O", 0.294, 0.0962, 0.1008], ["O", 0.2351, 0.882, 0.0757]]}, "structure_after_r2scan": {"lattice_angstrom": [[12.457, 0.084, -0.103], [0.084, 11.928, -0.602], [-0.103, -0.602, 12.123]], "sites_fractional": [["O", 0.1213, 0.2288, 0.9426], ["O", 0.1083, 0.1198, 0.3788], ["O", 0.4692, 0.4003, 0.9878], ["O", 0.2847, 0.046, 0.5022], ["O", 0.4778, 0.0589, 0.1013], ["O", 0.0698, 0.8786, 0.1934], ["O", 0.9102, 0.7233, 0.308], ["O", 0.7564, 0.6117, 0.4254], ["Nb", 0.8456, 0.8036, 0.698], ["O", 0.3965, 0.6683, 0.269], ["Nb", 0.2081, 0.1718, 0.8145], ["O", 0.9038, 0.1538, 0.2768], ["O", 0.8361, 0.2824, 0.0039], ["Nb", 0.6769, 0.5873, 0.7839], ["Nb", 0.4562, 0.631, 0.5928], ["O", 0.5072, 0.2523, 0.3025], ["Ge", 0.5804, 0.8438, 0.9282], ["O", 0.0999, 0.2342, 0.1863], ["O", 0.9282, 0.962, 0.3643], ["O", 0.7588, 0.1044, 0.8542], ["Ge", 0.4647, 0.5387, 0.9567], ["Ge", 0.5326, 0.3813, 0.6553], ["Nb", 0.9245, 0.8565, 0.239], ["O", 0.0105, 0.3345, 0.395], ["O", 0.5515, 0.2888, 0.5364], ["O", 0.6393, 0.0597, 0.2763], ["Ge", 0.1293, 0.8205, 0.069], ["O", 0.117, 0.6757, 0.0504], ["O", 0.4387, 0.4808, 0.6095], ["O", 0.4432, 0.8096, 0.9378], ["Ge", 0.6237, 0.0837, 0.8191], ["O", 0.4702, 0.9102, 0.605], ["O", 0.5291, 0.6109, 0.4488], ["O", 0.7331, 0.2057, 0.4043], ["O", 0.7687, 0.5119, 0.8823], ["O", 0.061, 0.881, 0.9546], ["Ge", 0.9176, 0.9039, 0.9754], ["O", 0.3224, 0.2447, 0.9159], ["O", 0.0098, 0.818, 0.7214], ["Ge", 0.8835, 0.6718, 0.4367], ["O", 0.2254, 0.7841, 0.8628], ["O", 0.6279, 0.8185, 0.4799], ["O", 0.5881, 0.6556, 0.6601], ["Nb", 0.496, 0.7298, 0.1913], ["Nb", 0.133, 0.8754, 0.7818], ["Ge", 0.6366, 0.6848, 0.411], ["Ge", 0.4523, 0.2853, 0.8869], ["O", 0.2298, 0.874, 0.6592], ["O", 0.3808, 0.7036, 0.7188], ["O", 0.3275, 0.6643, 0.4884], ["Nb", 0.1012, 0.5387, 0.1209], ["O", 0.629, 0.8878, 0.0637], ["Nb", 0.63, 0.9621, 0.5591], ["Nb", 0.3376, 0.9732, 0.6225], ["O", 0.8005, 0.6619, 0.7147], ["O", 0.731, 0.8961, 0.6669], ["O", 0.8499, 0.8653, 0.8536], ["O", 0.4562, 0.3171, 0.7494], ["O", 0.3838, 0.4529, 0.3291], ["O", 0.3353, 0.0758, 0.7443], ["O", 0.6238, 0.7171, 0.2728], ["O", 0.3391, 0.5972, 0.9237], ["Nb", 0.8798, 0.4117, 0.931], ["Ge", 0.6137, 0.026, 0.1333], ["O", 0.6112, 0.0855, 0.6775], ["O", 0.9734, 0.5665, 0.4655], ["O", 0.9442, 0.362, 0.8138], ["O", 0.5388, 0.5466, 0.84], ["O", 0.7461, 0.0067, 0.4744], ["Ge", 0.8012, 0.1411, 0.9909], ["O", 0.3292, 0.2775, 0.1651], ["O", 0.6956, 0.1241, 0.0799], ["O", 0.1931, 0.6131, 0.2443], ["O", 0.8878, 0.778, 0.5438], ["O", 0.9072, 0.0484, 0.0182], ["O", 0.5191, 0.6259, 0.0662], ["O", 0.1883, 0.4178, 0.0776], ["Nb", 0.3446, 0.9931, 0.1337], ["O", 0.5539, 0.188, 0.9026], ["O", 0.3041, 0.0442, 0.2754], ["Ge", 0.3784, 0.3088, 0.2972], ["O", 0.0185, 0.4914, 0.2389], ["Nb", 0.5876, 0.1877, 0.414], ["O", 0.5375, 0.0582, 0.4685], ["O", 0.5728, 0.955, 0.8476], ["O", 0.7931, 0.9429, 0.2167], ["O", 0.125, 0.03, 0.8025], ["O", 0.4465, 0.875, 0.1907], ["Nb", 0.2918, 0.579, 0.357], ["Ge", 0.0465, 0.4715, 0.3775], ["Nb", 0.8003, 0.0577, 0.3384], ["Ge", 0.3525, 0.7213, 0.8584], ["O", 0.3017, 0.2537, 0.3999], ["Ge", 0.2467, 0.12, 0.3919], ["O", 0.1808, 0.4914, 0.4138], ["O", 0.6565, 0.7292, 0.8772], ["O", 0.6547, 0.4433, 0.6913], ["O", 0.9804, 0.4967, 0.0228], ["O", 0.1753, 0.2468, 0.707], ["Ge", 0.0283, 0.2118, 0.3076], ["O", 0.8977, 0.8161, 0.0781], ["Nb", 0.2007, 0.2478, 0.0757], ["O", 0.2538, 0.0896, 0.0567], ["O", 0.2618, 0.8633, 0.0807]]}, "run_times": ["r²SCAN and HSE06 on the channel in our DFT code, 2 runs (3 to 12 atoms): 24 to 45 s each on 16 vCPUs (AMD EPYC, Intel Xeon).", "melt and quench of the film with PET-MAD, 16 runs (142 atoms): 1,594 to 2,829 s each on 4 vCPUs (AMD EPYC).", "relaxation of the sheet on the film with PET-MAD and D3, 16 runs (178 atoms): 374 to 733 s each on 4 vCPUs (AMD EPYC).", "r²SCAN+rVV10 relaxation of the stack in our DFT code, 16 runs (178 atoms): 95 to 278 s each on 16 vCPUs (AMD EPYC, Intel Xeon).", "melt, quench and vibrations of the glass with PET-MAD, on its energy's gradient, 6 runs (104 atoms): 2,953 to 4,704 s each on 4 vCPUs (AMD EPYC).", "r²SCAN relaxation of the glass in our DFT code, 6 runs (104 atoms): 159 to 666 s each on 16 vCPUs (AMD EPYC).", "levels of the glass in our DFT code, once with HSE06 and twice with dielectric-dependent PBE0, 6 runs (104 atoms): 278 to 628 s each on 16 vCPUs (AMD EPYC, Intel Xeon)."]}